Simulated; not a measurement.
{"formula": "GdAl2", "space_group": "Fd-3m", "property": "surface energy and work function", "of": {"face": "(1 0 0)", "termination": "half a plane of Gd, with 2 Al at 0.99 Å beneath it as cut"}, "method": {"name": "r²SCAN on a slab", "program": "dft", "known_error": "In our r²SCAN tests on four faces of Fe and Ni, work functions were 0.25 to 1.0 eV too low, and Fe's mean surface energy matched measurement; other magnets' are untested."}, "notes": ["The slab was started in the crystal's magnetic order, and no other was tried at the face.", "The surface stress is rough: in our test on one face of a metal, it went from 0.8 to 1.9 N/m with the mesh and the thickness.", "The moments are sizes, for each element's outermost atoms, however deep those lie. Each is within a sphere whose radius is about 0.4 of its atom's shortest bond, so a change in that bond at the face changes the value by that alone.", "The cut leaves half of one plane on each side, and a face that ends in a whole plane can have very different values.", "The cut breaks 32.1 Gd–Al (3.27 Å), 12.9 Al–Al (2.79 Å) and 6.4 Gd–Gd (3.42 Å) bonds per nm², for the two new faces together.", "The slab is bare and stoichiometric. A learned potential (PET-OMat, with Tb for Gd) chose its cut and starting positions, from which r²SCAN relaxed it. A reconstruction may have been missed, and no other thickness was tried.", "The remaining notes are on the crystal's structure and ground state.", "r²SCAN can choose the wrong magnetic order in a metal."], "structure": {"origin_choice": 2, "cell": {"a": 7.889}, "sites": [["Gd", "8a", 0.125, 0.125, 0.125], ["Al", "16d", 0.5, 0.5, 0.5]], "relaxed_in": "r²SCAN", "starting_structure": "a calculated one from the Materials Project", "slab": {"atoms": 36, "thickness_A": 11.8, "surface_cell": {"a": 7.89, "b": 7.89, "gamma": 90.0}}}, "values": {"surface_energy_J_per_m2": 1.42, "work_function_eV": 3.24, "tensile_surface_stress_averaged_over_directions_N_per_m": 1.1, "outer_atoms_move_out_from_slab_middle_A": {"Gd": -0.11}, "moment_within_spheres_of_topmost_atoms_μB": {"Gd": 7.44}, "their_moment_within_spheres_in_the_crystal_μB": {"Gd": 7.34}}, "ground_state": {"method": "r²SCAN", "program": "dft", "energy_above_hull_meV_per_atom": 0, "magnetic_order": "ferromagnetic"}, "notes_on_the_results": {"notes": ["Another cut of this face gives 1.48 J/m², as the mean of its two sides.", "Another cut of this face gives 1.45 J/m²."]}, "run_times": {"this_property": ["The learned potential PET-OMat, first guess at the structure, which DFT may not use (6 atoms): 9 s on 4 vCPUs (Intel Xeon).", "The learned potential PET-OMat, screening and relaxations of candidate slabs, 3 runs (at most 96 atoms): from 28 s (1 face) to 92 s (7 faces) on 16 vCPUs (AMD EPYC), summing to 2.5 min.", "r²SCAN relaxation in a fixed cell, 2 runs (spin-polarised, cell with vacuum, 5 steps): 70 s (18 atoms, 49 k-points) and 2.5 min (24 atoms, 35 k-points) on 4 vCPUs (AMD EPYC 9R45).", "r²SCAN relaxation in a fixed cell, 5 runs (spin-polarised, cell with vacuum): from 31 s (18 atoms, 49 k-points, 4 steps) to 2.5 min (36 atoms, 28 k-points, 5 steps) on 16 vCPUs (AMD EPYC), summing to 6.5 min.", "r²SCAN single point, 7 runs (spin-polarised): from 50 s (18 atoms, 100 k-points, cell with vacuum) to 7.5 min (24 atoms, 70 k-points, cell with vacuum) on 4 vCPUs, summing to 22 min.", "r²SCAN single point (36 atoms, 60 k-points, spin-polarised, cell with vacuum): 10 s on one H100 GPU.", "r²SCAN single point, 5 runs (spin-polarised): from 36 s (18 atoms, 100 k-points, cell with vacuum) to 94 s (36 atoms, 49 k-points, cell with vacuum) on 16 vCPUs (AMD EPYC), summing to 5.7 min.", "Together these used 5.6 vCPU-hours and 10 s of an H100.", "These runs were for 7 cuts of its faces together."]}}